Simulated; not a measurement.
{"conductor": "NbAs (TaAs type)", "space_group": "I4_1md (109)", "shape": "a free-standing (100) film", "atoms_in_the_bare_cut's_repeat": "Nb8As8", "cover_on_the_upper_face": "Cl", "nominal_thickness_nm_at_r²SCAN's_lattice": 0.69, "series": ["The (100) films of NbAs (TaAs type), with Cl on the upper face", "Covers on the 0.69 nm (100) film of NbAs (TaAs type)"], "about": "The ballistic conductance counts the channels that are open along the current, with the atoms at rest. It's the most that this perfect periodic structure could pass, with ideal contacts, and isn't a resistivity: a real line conducts far less once it's longer than a mean free path, and roughness can scatter its surface's states most.", "method": "Plane-wave PAW DFT in VASP, in r²SCAN, PBEsol, RPBE and PBEsol+SOC, at 450 eV, with the datasets Cl, As and Nb_pv, about 13 Å of vacuum and no dipole correction. The structure is r²SCAN's, and in PBEsol and RPBE it's scaled evenly to that method's own bulk volume, without being relaxed again. PBEsol+SOC adds spin–orbit coupling to PBEsol's converged potential, without further self-consistency. The self-consistent run, which gives the work function, has a Gaussian smearing of 0.06 eV, and k-points that span 60 Å or more. In its fixed potential we took the bands and their slopes at 85 k-points in r²SCAN. Our own script then continued each level linearly across its cell of that mesh, found the chemical potential at 300 K, and averaged the number of open channels over the electrons' energies. The bulk's values are calculated likewise, along the same direction, with our tests' finer mesh and shorter step, which may still leave them a few per cent too high. The nominal thickness is that of a layer that holds the conductor's atoms at the bulk's mean volume for an atom. The adsorption energy is over the bare film and half of a molecule of Cl2, at 0 K and with no zero-point energy, so a negative one binds. 1 fΩ m² is 10⁻¹⁵ Ω m², and one quantum is 77.5 µS.", "structure_found_by": "It's a flat cut through the crystal. It keeps r²SCAN's bulk lattice along its plane, in the shortest repeat. PBEsol relaxed all its atoms, both as cut and from a shaken start with no symmetry. The shaken one ended no lower, to within 6 meV, so r²SCAN then relaxed the other. Longer repeats and other packings weren't searched, so it needn't be the lowest form, and a real film might reconstruct or break up. One Cl atom in each repeat was then set on the upper face at 6 places in turn, and the whole film was shaken and relaxed in PBEsol. Those ended up to 2.86 eV apart, and r²SCAN relaxed the lowest, in any symmetry that it nearly had and that cost it no energy. Other coverages, other orders and starts beneath the face weren't tried. The cover has one atom in each repeat of the bare film, or 2.4 per nm². It's perfectly ordered, so it changes the bands but scatters nothing. Its atoms lie 3.5 Å apart, in rows that are 11.8 Å apart and run at 0° to [010] and 90° to [001]. r²SCAN's relaxation has 0.1 eV of smearing, and k-points that span 40 Å or more. With those it also tried a start with parallel moments and one with mixed signs. Moments lowered it, but were all under 0.1 μB once it had relaxed again, so the final runs start with no spin. r²SCAN was also searched again with its final run's settings, from parallel and mixed moments, and the lowest settled state is taken if it's over 3 meV lower, in that method alone and with no further relaxation. Another magnetic order may be lower still. The bare film, with which it's compared, is magnetic in r²SCAN.", "tests": "Our sums gave free electrons' exact conductance within 1% in one, two and three dimensions, but they can miscount at a node or a small gap, usually upwards, unless the mesh there is very fine. Several metals' bulk conductances are within about 1% of those that a second code, our DFT code, gave by another method, and CoSi's and CuAl2's within 3%. A finer mesh moved most tested bulks' by at most about 1%. In seven films, of Cu, Ru, Mo, NiAl, MoP, CoSi and NbAs, a cutoff of 600 eV, 5 Å more vacuum, denser k-points or a finer mesh for the bands moved r²SCAN's conductance by at most 1.1%, its excess energy by 0.4% and its work function by 0.03 eV (0.7%). ", "lab_check": "The conductance hasn't been checked against measurements. The work functions missed our check, on 24 clean faces of ten elements, in films of 1.5 nm or more, against Derry, Kern and Worth's recommended values (as arXiv:1902.07811 quotes them). On average r²SCAN's were 0.28 eV (5.9%) off, PBEsol's 0.20 eV (4.2%) and RPBE's 0.41 eV (8.7%), mostly too low, where our mark was 5%. Their changes between faces were 38 to 43% off, against a mark of 35%, though about 89% had the right sign.", "doubts": ["Some of these results are doubtful; see the notes after them."], "results": {"r²SCAN": {"ballistic_conductance_along": {"[010]": {"in_quanta_of_2e2_over_h_per_nm_of_width": 2.67, "per_area_of_the_cross_section_per_fOhm_m2": 0.298, "the_bulk's_per_fOhm_m2": 0.0468, "over_the_bulk's": 6.37, "over_the_bare_film's": 0.716, "quanta_with_the_chemical_potential_shifted_by_eV": {"-0.2": 3.42, "-0.1": 2.52, "+0.1": 3.33, "+0.2": 3.02}, "percent_in_the_up_spin": 44}, "[001]": {"in_quanta_of_2e2_over_h_per_nm_of_width": 1.27, "per_area_of_the_cross_section_per_fOhm_m2": 0.142, "the_bulk's_per_fOhm_m2": 0.021, "over_the_bulk's": 6.76, "over_the_bare_film's": 0.714, "quanta_with_the_chemical_potential_shifted_by_eV": {"-0.2": 1.16, "-0.1": 1.31, "+0.1": 1.51, "+0.2": 1.44}, "percent_in_the_up_spin": 45}}, "density_of_states_at_the_chemical_potential_per_eV_and_atom_of_the_conductor": 0.476, "the_bulk's_density_of_states": 0.0445, "mean_of_the_two_faces'_work_functions_eV": 4.53, "adsorption_energy_eV_per_atom": -3.98, "moments_in_the_atoms'_spheres_muB": {"least": -0.02, "most": 0.06, "sum": 0.07}, "another_state_of_the_spins": {"from": "the relaxation's own state, so the values above are from larger starting moments", "the_cell's_energy_over_the_state_above_eV": 0.009, "moments_muB": "none", "conductance_per_area_per_fOhm_m2": {"[010]": 0.306, "[001]": 0.148}}}, "PBEsol": {"lengths_scaled_by": 0.9915, "ballistic_conductance_along": {"[010]": {"in_quanta_of_2e2_over_h_per_nm_of_width": 3.01, "per_area_of_the_cross_section_per_fOhm_m2": 0.339, "the_bulk's_per_fOhm_m2": 0.0501, "over_the_bulk's": 6.78, "over_the_bare_film's": 0.682, "quanta_with_the_chemical_potential_shifted_by_eV": {"-0.2": 3.29, "-0.1": 3.04, "+0.1": 3.45, "+0.2": 2.75}}, "[001]": {"in_quanta_of_2e2_over_h_per_nm_of_width": 1.53, "per_area_of_the_cross_section_per_fOhm_m2": 0.172, "the_bulk's_per_fOhm_m2": 0.0226, "over_the_bulk's": 7.64, "over_the_bare_film's": 0.684, "quanta_with_the_chemical_potential_shifted_by_eV": {"-0.2": 0.872, "-0.1": 1.35, "+0.1": 1.77, "+0.2": 1.65}}}, "density_of_states_at_the_chemical_potential_per_eV_and_atom_of_the_conductor": 0.734, "the_bulk's_density_of_states": 0.0483, "mean_of_the_two_faces'_work_functions_eV": 4.5, "adsorption_energy_eV_per_atom": -3.85}, "RPBE": {"lengths_scaled_by": 1.0074, "ballistic_conductance_along": {"[010]": {"in_quanta_of_2e2_over_h_per_nm_of_width": 2.98, "per_area_of_the_cross_section_per_fOhm_m2": 0.33, "the_bulk's_per_fOhm_m2": 0.0495, "over_the_bulk's": 6.68, "over_the_bare_film's": 0.706, "quanta_with_the_chemical_potential_shifted_by_eV": {"-0.2": 3.17, "-0.1": 2.82, "+0.1": 3.4, "+0.2": 2.76}}, "[001]": {"in_quanta_of_2e2_over_h_per_nm_of_width": 1.43, "per_area_of_the_cross_section_per_fOhm_m2": 0.159, "the_bulk's_per_fOhm_m2": 0.0224, "over_the_bulk's": 7.07, "over_the_bare_film's": 0.666, "quanta_with_the_chemical_potential_shifted_by_eV": {"-0.2": 0.82, "-0.1": 1.36, "+0.1": 1.58, "+0.2": 1.5}}}, "density_of_states_at_the_chemical_potential_per_eV_and_atom_of_the_conductor": 0.727, "the_bulk's_density_of_states": 0.0529, "mean_of_the_two_faces'_work_functions_eV": 4.35, "adsorption_energy_eV_per_atom": -3.39}, "PBEsol+SOC": {"lengths_scaled_by": 0.9915, "ballistic_conductance_along": {"[010]": {"in_quanta_of_2e2_over_h_per_nm_of_width": 3.04, "per_area_of_the_cross_section_per_fOhm_m2": 0.342, "the_bulk's_per_fOhm_m2": 0.0419, "over_the_bulk's": 8.16, "over_the_bare_film's": 0.742, "quanta_with_the_chemical_potential_shifted_by_eV": {"-0.2": 3.27, "-0.1": 3.04, "+0.1": 3.43, "+0.2": 2.69}}, "[001]": {"in_quanta_of_2e2_over_h_per_nm_of_width": 1.57, "per_area_of_the_cross_section_per_fOhm_m2": 0.177, "the_bulk's_per_fOhm_m2": 0.0199, "over_the_bulk's": 8.87, "over_the_bare_film's": 0.772, "quanta_with_the_chemical_potential_shifted_by_eV": {"-0.2": 0.884, "-0.1": 1.35, "+0.1": 1.75, "+0.2": 1.59}}}, "density_of_states_at_the_chemical_potential_per_eV_and_atom_of_the_conductor": 0.717, "the_bulk's_density_of_states": 0.0473}}, "agreement_on_the_conductance_per_area": {"[010]": {"range_across_methods_as_percent_of_their_mean": 14, "it_is": "above the bulk's in every method"}, "[001]": {"range_across_methods_as_percent_of_their_mean": 21, "it_is": "above the bulk's in every method"}}, "inside_the_film": {"about": "In r²SCAN. The shares of the conductance along [010] weigh each state by its projections on the atoms' spheres, which favour d orbitals.", "layers": 4, "spacings_of_the_top_layers_in_the_bulk_and_here_A": [[1.735, 1.626], [1.735, 1.816], [1.735, 1.636]], "the_cover": {"atoms_per_nm2": 2.4, "height_over_the_conductor's_highest_atom_A": 1.43, "bonds_within_1.25_times_its_shortest_A": {"Nb": [2.57, 2.57, 2.62]}, "percent_of_the_conductance": 0.6}, "percent_of_the_conductance_by_layer_from_the_top": [["Nb2As2", 25.4], ["Nb2As2", 21.9], ["Nb2As2", 23.5], ["Nb2As2", 28.7]]}, "structure_in_r²SCAN": {"repeat_A": [[3.4692, 0.0, 0.0], [0.0, 11.7848, 0.0]], "currents'_directions": {"[010]": [1.0, 0.0, 0.0], "[001]": [0.0, -1.0, 0.0]}, "atoms_A": [["As", -0.006, 9.926, 7.318], ["As", 1.729, 1.237, 7.412], ["Nb", -0.006, 3.164, 7.739], ["Nb", 1.729, 5.477, 7.69], ["As", 1.729, 3.856, 9.555], ["As", -0.006, 6.762, 9.16], ["Nb", 1.729, 8.821, 8.963], ["Nb", -0.006, 0.041, 9.024], ["As", -0.006, 9.755, 10.653], ["As", 1.729, 0.891, 10.944], ["Nb", -0.006, 2.917, 11.238], ["Nb", 1.729, 5.95, 11.13], ["As", 1.729, 4.045, 12.868], ["As", -0.006, 7.129, 12.678], ["Nb", 1.729, 9.041, 12.431], ["Nb", -0.006, -0.336, 12.49], ["Cl", 1.729, 10.878, 14.3]]}, "notes_on_the_results": {"doubts": ["It has moments in r²SCAN, unlike the bulk in these runs. r²SCAN tends to overestimate a metal's moments, so they may be too large or spurious.", "Only r²SCAN's values are of a state with spin, as the other methods' final runs have none, which is part of their spread.", "In r²SCAN two starts ended in different states of the spins. "]}, "run_times": ["r²SCAN relaxation of a bulk crystal, in VASP, 2 runs (4 atoms): 49 to 277 s each on 16 vCPUs (AMD EPYC).", "r²SCAN bands of a bulk crystal, in VASP (4 atoms): 8,225 s on 32 vCPUs (AMD EPYC).", "PBEsol relaxation of a bulk crystal, in VASP, 2 runs (4 atoms): 22 to 97 s each on 16 vCPUs (AMD EPYC, Intel Xeon).", "PBEsol bands of a bulk crystal, in VASP (4 atoms): 2,937 s on 32 vCPUs (AMD EPYC).", "RPBE relaxation of a bulk crystal, in VASP, 2 runs (4 atoms): 27 to 112 s each on 16 vCPUs (AMD EPYC, Intel Xeon).", "RPBE bands of a bulk crystal, in VASP (4 atoms): 5,113 s on 32 vCPUs (AMD EPYC).", "PBEsol bands with spin–orbit coupling of a bulk crystal, in VASP (4 atoms): 16,429 s on 32 vCPUs (AMD EPYC).", "PBEsol relaxation of a film, in VASP, 9 runs (16 to 17 atoms): 98 to 2,555 s each on 32 vCPUs (AMD EPYC, Intel Xeon).", "r²SCAN relaxation of a film, in VASP, 4 runs (16 to 17 atoms): 475 to 1,212 s each on 32 vCPUs (AMD EPYC, Intel Xeon).", "r²SCAN single point of a film, in VASP, 9 runs (16 to 17 atoms): 289 to 2,748 s each on 32 vCPUs (AMD EPYC, Intel Xeon).", "r²SCAN bands of a film, in VASP, 4 runs (16 to 17 atoms): 1,419 to 7,115 s each on 32 vCPUs (AMD EPYC, Intel Xeon).", "r²SCAN single point of a bulk crystal, in VASP (4 atoms): 173 s on 16 vCPUs (Intel Xeon).", "PBEsol bands of a film, in VASP, 2 runs (16 to 17 atoms): 578 to 748 s each on 32 vCPUs (AMD EPYC, Intel Xeon).", "PBEsol single point of a bulk crystal, in VASP (4 atoms): 72 s on 16 vCPUs (AMD EPYC).", "RPBE bands of a film, in VASP, 2 runs (16 to 17 atoms): 543 to 942 s each on 32 vCPUs (AMD EPYC, Intel Xeon).", "RPBE single point of a bulk crystal, in VASP (4 atoms): 56 s on 16 vCPUs (Intel Xeon).", "PBEsol bands with spin–orbit coupling of a film, in VASP, 2 runs (16 to 17 atoms): 2,512 to 4,945 s each on 32 vCPUs (AMD EPYC, Intel Xeon).", "r²SCAN relaxation of a molecule, in VASP, 2 runs (2 atoms): 20 to 36 s each on 16 vCPUs (Intel Xeon).", "r²SCAN single point of a molecule, in VASP (2 atoms): 18 s on 16 vCPUs (AMD EPYC).", "PBEsol single point of a film, in VASP (16 atoms): 174 s on 32 vCPUs (Intel Xeon).", "PBEsol relaxation of a molecule, in VASP, 2 runs (2 atoms): 10 to 11 s each on 16 vCPUs (Intel Xeon).", "PBEsol single point of a molecule, in VASP (2 atoms): 6 s on 16 vCPUs (Intel Xeon).", "RPBE single point of a film, in VASP (16 atoms): 264 s on 32 vCPUs (Intel Xeon).", "RPBE relaxation of a molecule, in VASP, 2 runs (2 atoms): 8 to 14 s each on 16 vCPUs (AMD EPYC).", "RPBE single point of a molecule, in VASP (2 atoms): 9 s on 16 vCPUs (AMD EPYC)."]}